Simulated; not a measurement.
{"step": "Ta(CH3O)(NH2)* → Ta(CH3OH)(NH)*", "face": "ε-TaN(10-11)", "about": "Part of a network of reactions for the thermal atomic layer deposition of TaN on itself. The slab was cut from the crystal at rev-vdW-DF2's lattice (a = 5.210, c = 2.913 Å), and is 9.2 Å thick, with its lowest 58% of atoms held and N outermost. In rev-vdW-DF2 it had the lowest surface energy of 12 endings with the film's own formula, of 4 low-index faces that aren't polar, each in its smallest cell. In rev-vdW-DF2's tests of this slab with Cl, CO and an adatom, a finer k-mesh than the energies' moved an energy of adsorption by up to 0.02 eV (0.7%), a wider cell (where the site was the same) by 0.006 eV (0.3%), and more held layers by 0.03 eV (1.1%), where the percentages are of those energies' mean size. Vibrations are taken on a rigid slab, so by the reduced mass the stretch of a bond to one of its N, other than H's, can be a quarter or more too low. The film is taken to be this form of the crystal, though it may grow in another, or be amorphous.", "method": "Plane-wave PAW DFT in our DFT code. rev-vdW-DF2 made the structures and vibrations, from starts that learned potentials proposed, and r²SCAN+rVV10, optB88-vdW and RPBE are single points on those structures. optB88-vdW is close kin to rev-vdW-DF2, so their agreement shows little, and RPBE has no dispersion, so it binds large fragments too weakly. A star marks what is adsorbed. Each fragment is alone in its cell on a clean face, where a film that grows is crowded and rough. Energies are electronic, with no zero-point energy unless they say so. The slab is Ta48N48, with its lowest 56 atoms held, in a cell of 1.12 nm² by 27.5 Å, with a dipole correction. Its k-mesh is 2×2 shifted for structures and 3×3 shifted for energies, which are extrapolated from a Gaussian smearing of 0.2 eV. Each energy had a search for lower electronic states. rev-vdW-DF2's also tested for a magnet, and the other methods have spin only where it found one. Wavenumbers are with the slab held still, so by the reduced mass the stretch of a bond to one of its atoms is too low, by up to about half where that atom is much the lighter. Reactants and products are each at their lowest found, and apart, from runs that aren't among those timed here. Atoms count as bonded within 1.22 times the sum of their covalent radii plus 0.1 Å, and hollows of different stacking aren't told apart.", "search": "The learned potential PET-MAD began 18 scans and 40 guesses with the bonds half made, and refined the lowest, which it also tried at 24 other places. Another learned potential climbed from 32 copies of the lowest tops. DFT tried 4 of the lowest paths, and a lower one may exist. Moves between sites and conformers are taken to be faster than the step. One calculator jumped between all these structures, which is the likely cause of any warning on its trajectory's energy.", "known_errors": ["Against 15 barriers of small molecules on Ru, Rh, Ir and NiAl, derived from measurements (three are those of functionals that match molecular beams, one of them RPBE), the mean absolute error was 0.41 eV (46% of the mean size) in rev-vdW-DF2, 0.50 (55%) in r²SCAN+rVV10, 0.35 (39%) in optB88-vdW and 0.16 (18%) in RPBE. On average rev-vdW-DF2 put the 7 from the gas 0.56 eV (77%) too low, the 5 splittings on the surface 0.29 eV (31%) too low and the 3 recombinations 0.28 eV (22%) too high. In rev-vdW-DF2, 29 differences between them of over 0.2 eV (0.87 on average) were 58% off, and 86% had the right sign. So rev-vdW-DF2 missed our pass mark (0.2 eV and 25%, with differences under 50% off and 85% right in sign). RPBE met it. Trends between faces are barely tested. No measured case had a halogen, a precursor or a large ligand, or was on Mo or a silicide.", "In all 26 whole reactions that were checked against tabulated enthalpies (of metal halides, carbonyls and RuO₄), all four methods put the way from the gaseous precursor to the film too far uphill, by a mean 1.6 to 1.9 eV a molecule (47% to 57% of the mean size). Their spread doesn't show this error, and how it's shared among the steps is unknown.", "A random 162 steps were searched again on PET-MAD alone, about three times as hard and from another seed. In rev-vdW-DF2 its top was over 0.1 eV lower (about 14% of a typical barrier) in 24, and that much higher in 11. Only 10 of the lower ones were converged saddles that lead to the products, and those were at most 0.5 eV lower.", "As a test of the program alone, VASP made r²SCAN+rVV10 single points on the same structures for 1099 steps of smaller fragments without spin. Its barriers differed from our DFT code's by a mean 0.004 eV (0.6% of their mean size), and by at most 0.03."], "outcome": "The top is a saddle that was converged on DFT's forces, with a negative curvature along its mode. DFT relaxations from its two sides gave the structures before and after it. Those could stop at 0.05 eV/Å, so either may be a shelf and no true minimum.", "top_above_the_reactants_eV": {"rev-vdW-DF2": 1.7, "r²SCAN+rVV10": 1.76, "optB88-vdW": 1.73, "RPBE": 1.88, "range": "0.18 eV, 10% of their mean size (0.06 eV without RPBE)"}, "reaction_energy_eV": {"rev-vdW-DF2": 1.17, "r²SCAN+rVV10": 1.2, "optB88-vdW": 1.13, "RPBE": 1.38, "range": "0.25 eV, 20% of their mean size (0.07 eV without RPBE)", "signs": "agree"}, "rates": {"about": "By transition-state theory, at kT/h over the highest in free energy of the top and the two sides, with no tunnelling, diffusion or count of equivalent paths. Where two fragments meet, a constant is per site, and is to be multiplied by both coverages. The adsorbate's atoms vibrate harmonically on a rigid slab, with imaginary modes and those under 50 cm⁻¹ raised to that, which understates the entropy of what is loosely bound.", "°C": [200, 300, 400], "forward": {"rev-vdW-DF2_zero_point_change_to_the_top_eV": -0.13, "rev-vdW-DF2_prefactor_over_the_top_at_300_°C_per_s": "1.2e+12", "log10_rate_constant_per_s": {"rev-vdW-DF2": [-4.7, -1.7, 0.4], "r²SCAN+rVV10": [-5.3, -2.3, -0.1], "optB88-vdW": [-5.0, -2.0, 0.1], "RPBE": [-6.6, -3.3, -1.0], "range": [1.9, 1.6, 1.4], "range_without_RPBE": [0.6, 0.6, 0.5]}}, "backward": {"rev-vdW-DF2_zero_point_change_to_the_top_eV": -0.09, "rev-vdW-DF2_prefactor_over_the_top_at_300_°C_per_s": "3.6e+12", "log10_rate_constant_per_s": {"rev-vdW-DF2": [7.9, 8.7, 9.3], "r²SCAN+rVV10": [7.5, 8.4, 9.1], "optB88-vdW": [7.1, 8.1, 8.8], "RPBE": [8.1, 8.9, 9.5], "range": [1.0, 0.8, 0.7], "range_without_RPBE": [0.8, 0.6, 0.5]}}}, "in_rev-vdW-DF2": {"apart": {"Ta(CH3O)(NH2)*": "Ta to 2 N and 4 Ta; N to 1 Ta", "Ta(CH3OH)(NH)*": "Ta to 1 N and 4 Ta; N to 2 Ta"}, "along_the_path": {"before": {"eV_against_the_top_on_the_structures_mesh": -1.7, "parting_N7–H8_Å": 1.02, "forming_O6–H8_Å": 3.25, "bonded": "Ta to 2 N and 4 Ta; N to 1 Ta"}, "top": {"eV_against_the_top_on_the_structures_mesh": 0.0, "parting_N7–H8_Å": 1.51, "forming_O6–H8_Å": 1.11, "bonded": "Ta to 2 N and 4 Ta; N to 1 Ta"}, "after": {"eV_against_the_top_on_the_structures_mesh": -0.08, "parting_N7–H8_Å": 2.28, "forming_O6–H8_Å": 0.98, "bonded": "Ta to 2 N and 4 Ta; N to 1 Ta"}}, "at_the_top": {"bonds_to_the_slab_Å": {"Ta1–N(s)": [1.99, 2.06], "Ta1–Ta(s)": [2.82, 2.94, 3.07, 3.43], "N7–Ta(s)": [2.06]}, "own_bonds_Å": {"C2–H3": 1.1, "C2–H4": 1.1, "C2–H5": 1.1, "Ta1–O6": 2.14, "C2–O6": 1.44, "Ta1–N7": 2.09, "Ta1–H8": 2.21, "O6–H8": 1.11, "N7–H9": 1.03}, "bader_charge_e": 0.5, "bader_charges_e": {"Ta1": 1.6, "C2": 0.47, "H3": 0.03, "H4": 0.03, "H5": 0.02, "O6": -1.16, "N7": -1.43, "H8": 0.57, "H9": 0.36}, "work_function_eV": {"clean": 4.28, "with_it": 3.66}, "d_band_centre_of_the_bonded_atoms_when_clean_eV": 0.95, "largest_move_of_a_slab_atom_Å": 0.18, "wavenumbers_cm-1": "672i 60 86 92 101 147 175 182 221 308 423 511 571 654 709 1025 1097 1136 1221 1418 1436 1444 1946 2930 3005 3028 3330", "structure_Å": "Ta1 0.00 0.00 1.01; C2 0.33 -2.63 2.99; H3 -0.64 -2.99 2.64; H4 0.42 -2.79 4.08; H5 1.14 -3.18 2.47; O6 0.44 -1.22 2.71; N7 1.99 0.27 1.57; H8 1.44 -0.79 2.49; H9 2.36 1.11 2.05; Ta(s) -1.63 0.25 -1.28; Ta(s) 0.37 -2.40 -0.87; Ta(s) 0.34 2.85 -0.88; N(s) 0.44 0.80 -0.84; Ta(s) 2.57 0.17 -0.40; N(s) -1.18 -1.35 0.15"}}, "run_times": ["a search for a fragment's poses with the learned potential PET-MAD (105 atoms): 879 s on 16 vCPUs (Intel Xeon).", "a search for a step's saddles with the learned potential PET-MAD (105 atoms): 817 s on 16 vCPUs (Intel Xeon).", "rev-vdW-DF2 search for a saddle and its ends in our DFT code, with the learned potential PET-MAD choosing the steps, 2 runs (105 atoms): 2,027 to 2,116 s each on 16 vCPUs (AMD EPYC, Intel Xeon).", "rev-vdW-DF2 relaxation of a slab in our DFT code (96 atoms): 72 s on 16 vCPUs (AMD EPYC).", "rev-vdW-DF2 single point on a slab in our DFT code, with a search for lower electronic states, 3 runs (96 to 105 atoms): 88 to 674 s each on 16 vCPUs (AMD EPYC, Intel Xeon).", "r²SCAN+rVV10 single point on a slab in our DFT code, with a search for lower electronic states, 2 runs (96 to 105 atoms): 280 to 620 s each on 16 vCPUs (AMD EPYC, Intel Xeon).", "optB88-vdW single point on a slab in our DFT code, with a search for lower electronic states, 2 runs (96 to 105 atoms): 127 to 167 s each on 16 vCPUs (AMD EPYC, Intel Xeon).", "RPBE single point on a slab in our DFT code, with a search for lower electronic states, 2 runs (96 to 105 atoms): 103 to 125 s each on 16 vCPUs (AMD EPYC, Intel Xeon).", "searches for saddles and their ends with a learned potential, and not DFT (105 atoms): 38 s on one shared H100.", "rev-vdW-DF2 force constants of an adsorbate by finite differences in our DFT code, 2 runs (105 atoms): 694 to 852 s each on 16 vCPUs (AMD EPYC)."]}